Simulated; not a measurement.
{"formula": "C16H13Br2ClN2O3", "space_group": "P2_1", "property": "Bader charges", "method": {"name": "r²SCAN+rVV10, with Bader's analysis of the density", "program": "our DFT code", "known_error": "In our tests on over 100 crystals, our DFT code's and VASP's mean charges of an element differed by 0.01 e in the median, and by about 0.3 e at most, in perchlorates, where our DFT code's match a calculation with all the electrons."}, "notes": ["Sites are numbered by element in the order of the structure's list, and are given only where an element's atoms differ by 0.05 e or more.", "A Bader charge is not an oxidation state: in a salt it's usually smaller, and in an alloy it also counts how the atoms share the space.", "Our own script averages the atoms' charges, and gives any maximum of the density on a bond between two like atoms of a non-metal or metalloid to those atoms.", "The remaining notes are on the crystal's structure and ground state.", "In a crystal of molecules, the gap in r²SCAN+rVV10 was typically 35 to 45% narrower than by G₀W₀ in our tests."], "values": {"mean_charges_e": {"C": 0.32, "H": 0.11, "O": -1.21, "N": -1.3, "Br": -0.04, "Cl": -0.23}, "charges_of_unlike_sites_e": {"C1": 0.02, "C2": 0.4, "C3": -0.11, "C4": 0.07, "C5": 1.66, "C6": 0.06, "C7": 0.41, "C8": -0.03, "C9": -0.09, "C10": -0.05, "C11": -0.02, "C12": 0.04, "C13": 0.06, "C14": 0.55, "C15": 1.54, "C16": 0.54, "H1": 0.04, "H2": 0.05, "H3": 0.06, "H4": 0.08, "H5": 0.08, "H6": 0.13, "H7": 0.07, "H8": 0.11, "H9": 0.1, "H10": 0.09, "H11": 0.47, "H12": 0.1, "H13": 0.07, "O1": -1.16, "O2": -1.24, "O3": -1.23}, "mean_basin_volumes_Å3": {"C": 9.2, "H": 6.2, "O": 16.4, "N": 14.1, "Br": 34.5, "Cl": 30.8}}, "structure": {"cell": {"a": 8.077, "b": 13.69, "c": 8.388, "beta": 116.02}, "sites": [["C", "2a", 0.0278, 0, 0.2651], ["C", "2a", 0.0419, 0.8007, 0.6067], ["C", "2a", 0.0472, 0.5638, 0.043], ["C", "2a", 0.0939, 0.5524, 0.9019], ["C", "2a", 0.1089, 0.1497, 0.4678], ["C", "2a", 0.1537, 0.6155, 0.1965], ["C", "2a", 0.1829, 0.0638, 0.4052], ["C", "2a", 0.1958, 0.3055, 0.0727], ["C", "2a", 0.2616, 0.5947, 0.927], ["C", "2a", 0.2652, 0.3059, 0.9478], ["C", "2a", 0.2898, 0.357, 0.2291], ["C", "2a", 0.3163, 0.6567, 0.2108], ["C", "2a", 0.3747, 0.6454, 0.0792], ["C", "2a", 0.4267, 0.3576, 0.9852], ["C", "2a", 0.4486, 0.9611, 0.5752], ["C", "2a", 0.4503, 0.4059, 0.2548], ["H", "2a", 0.0548, 0.4698, 0.6732], ["H", "2a", 0.066, 0.3418, 0.5], ["H", "2a", 0.0986, 0.9398, 0.2354], ["H", "2a", 0.1068, 0.8449, 0.7258], ["H", "2a", 0.0708, 0.2659, 0.0488], ["H", "2a", 0.1102, 0.6235, 0.3007], ["H", "2a", 0.1437, 0.775, 0.564], ["H", "2a", 0.1967, 0.2663, 0.824], ["H", "2a", 0.2709, 0.0907, 0.3461], ["H", "2a", 0.2431, 0.361, 0.3316], ["H", "2a", 0.2639, 0.0066, 0.6644], ["H", "2a", 0.5051, 0.6747, 0.0948], ["H", "2a", 0.4836, 0.3601, 0.8894], ["O", "2a", 0.0396, 0.2189, 0.345], ["O", "2a", 0.112, 0.1544, 0.6133], ["O", "2a", 0.5052, 0.9643, 0.4612], ["N", "2a", 0.2928, 0.0056, 0.5584], ["N", "2a", 0.4808, 0.9065, 0.864], ["Br", "2a", 0.1732, 0.0072, 0.9699], ["Br", "2a", 0.3455, 0.5822, 0.7492], ["Cl", "2a", 0.4493, 0.7252, 0.3975]], "relaxed_in": "r²SCAN+rVV10", "starting_structure": "a measured one from the Crystallography Open Database"}, "ground_state": {"method": "r²SCAN+rVV10", "program": "our DFT code", "energy_above_hull_meV_per_atom": 295, "magnetic_order": "none"}, "notes_on_the_results": {"notes": ["The basins leave out 3% of the cell, where the density is under 0.001 electrons per bohr³."]}, "run_times": {"this_property": ["Our DFT code, r²SCAN+rVV10 single point with Bader charges (74 atoms, 48 k-points): 63 s on 16 vCPUs (Intel Xeon)."]}}